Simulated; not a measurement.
{"formula": "GeTaS3", "space_group": "Pnma", "property": "optical response and colour of a metal", "method": {"name": "r²SCAN+rVV10", "program": "dft", "known_error": "In our tests on 21 metals, its reflectance near 633 nm missed the measured one by 4 percentage points in the median, but by 19 to 28 in copper, TiN and AuAl₂, and in an earlier test by 38 in VN."}, "notes": ["The spectrum is that of independent particles, without local fields or spin–orbit coupling. The free electrons' damping isn't calculated, but taken as 0.1 eV. The transitions between bands are smeared by 0.1 eV, and their lifetimes, which would smooth peaks and dips, are left out.", "A reflectance is a flat surface's at normal incidence, and the colour is that of its mirror reflection in daylight. They and ε are means over polarisations. The film is free-standing and has that mean ε, and the sunlight is AM1.5G. The sphere is far smaller than the wavelength, and a value for a range is a mean over photon energy.", "The lowest plasmon is taken as the first energy at which ε₁ rises through zero with an ε₂ under 2, or under 5 if that zero is sharp. The strongest peak of energy loss can lie far higher."], "caution": "Some of these results are doubtful; see the notes after them.", "structure": {"cell": {"a": 14.736, "b": 3.401, "c": 9.172}, "sites": [["Ge", "4c", 0.1926, 0.25, 0.133], ["Ta", "4c", 0.4419, 0.25, 0.8853], ["S", "4c", 0.1809, 0.25, 0.3958], ["S", "4c", 0.4184, 0.25, 0.6113], ["S", "4c", 0.4392, 0.25, 0.1524]], "relaxed_in": "r²SCAN+rVV10", "starting_structure": "a calculated one from the Alexandria database"}, "values": {"unscreened_plasma_energy_of_free_electrons_eV": 2.17, "least_unscreened_plasma_energy_over_polarisations_eV": 0.48, "polarisation_of_plasmon_and_onset": "along b", "lowest_plasmon_eV": 0.93, "interband_onset_eV": null, "width_of_clear_window_above_plasmon_eV": 0.0, "reflectance_percent": {"450 nm": 23, "550 nm": 28, "633 nm": 30, "650 nm": 34}, "permittivity_at_633_nm": {"ε1": 2.2, "ε2": 6.6}, "interband_ε2": {"0.5 eV": 0.62, "0.75 eV": 2.2, "1 eV": 4.1, "1.25 eV": 6.2, "1.5 eV": 14, "2 eV": 6.3, "3 eV": 4.1, "5 eV": 5.9}, "colour_CIELAB": {"L*": 59, "a*": 0, "b*": 8, "C*": 8}, "sunlight_absorbed_by_an_opaque_piece_percent": 65, "daylight_through_a_10_nm_film_percent": 55, "width_of_hyperbolic_range_eV": 0.56, "absorption_of_a_small_sphere_in_water_um2_per_um3": {"400 to 700 nm": 18, "700 to 1350 nm": 5.0}, "mean_interband_ε2_from_800_to_2500_nm": 5.1}, "ground_state": {"method": "r²SCAN+rVV10", "program": "dft", "energy_above_hull_meV_per_atom": 96, "magnetic_order": "none"}, "notes_on_the_results": {"notes": ["The free electrons' plasma energy is 2.17 eV (0.6 along a, 3.7 along b and 0.5 along c). The plasmon is given for light polarised along b, where the crystal conducts best. With the transitions between bands, the lowest plasmon lies at 0.93 eV, where that polarisation's ε₁ rises through zero and ε₂, with the free electrons' part, is 2.8. With such a loss a zero counts only if its width is under a fifth of its energy, and this one's width is 0.12 eV, which depends on the assumed damping. By axis, the lowest plasmons are: none under 8 eV (a zero at 0.11 eV is too damped) along a, 0.93 eV along b and none under 8 eV along c.", "Up to 8 eV, the mean ε₂ of the transitions between bands has local peaks of 18 at 1.6 eV and 11 at 6.4 eV. For light polarised along b, the ε₂ of the transitions between bands is already over 1 at 0.3 eV, the lowest energy that is looked at, so no onset is given. But it falls under 1 higher up. Counting only energies below 5 eV, it stays there longest from 0.46 eV, and that stretch ends at 0.90 eV. It is over 1 at the plasmon, so no clear window, in which it would stay under 1, opens there.", "At 633 nm, depending on the polarisation, it reflects 28% along a, 26% along b and 36% along c, a contrast of 9 points by the unrounded values.", "Between 0.5 and 5 eV, a small sphere of it in water absorbs with its most prominent peak at 1.88 eV, where its cross-section for each volume is 21 μm² per μm³ and ε is −1.1 + 5.2i for the polarisation that absorbs most. The sphere's plasmon needs ε₁ near −3.5 and a small ε₂.", "From 0.3 eV, the lowest energy that is looked at, to 0.86 eV the crystal is hyperbolic: ε₁ is negative for one polarisation and positive for another, and in both larger in size than ε₂. The loss matters least at 0.56 eV, where ε is 13 + 1.0i along a, −30 + 8.2i along b and 13 + 0.45i along c. Its upper end is set by the negative ε₁, and just beyond it ε is −2.9 + 2.9i along b.", "Local fields would change ε most for light polarised perpendicular to its chains. Its free electrons move almost only along one direction. Such a metal often opens a gap by a Peierls distortion, which needs a larger cell or less symmetry than the relaxation allows."]}, "run_times": {"this_property": ["r²SCAN+rVV10 single point with independent-particle optics (20 atoms, 144 k-points, 72-point k-mesh for the optics, 241 bands, k·p interpolation between the k-points): 92 s on 16 vCPUs (AMD EPYC)."]}}